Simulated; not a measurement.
{"formula": "Fr2LiCrCl6", "space_group": "P-3m1", "property": "magnetic ordering temperature, exchange couplings and magnons", "method": {"name": "r²SCAN+U+rVV10 (U = 1 eV on Cr) fit to collinear orders' energies, with a classical Monte Carlo", "program": "The DFT code and UppASD 6.0.2", "known_error": "On oxides and fluorides with a U it was mostly too low, and came within a quarter of the measured ordering temperature for 7 of 9 in our first test but only 1 of 11 in a second, where it gave 0.1 to 2 times the measured one, and it was far too high for a ferromagnetic iodide."}, "notes": ["These values belong to the calculated collinear order, which may well not be the real one, and another order would have others.", "The couplings are from the energies of collinear orders, with the relaxed crystal held. 12 runs were made, in cells of up to 40 atoms. The k-meshes have 8 to 36 points.", "The model leaves out anisotropy, which can hold a collinear order against a small gain.", "The Curie–Weiss temperature is much rougher than an ordering temperature, and can have the wrong sign where couplings compete.", "A coupling's neighbours are the number of such pairs that an atom of its first site has, on average.", "With the same couplings, quantum spins S would have mean-field and Curie–Weiss temperatures (S + 1)/S times as large as these classical ones.", "With a U the couplings and magnons may still be too strong. Classical spins order too low, which can hide that in the temperature.", "The values leave out spin–orbit coupling.", "The remaining notes are on the crystal's structure and ground state.", "Nearly all the compounds of Fr from which the hull is built are copies of like elements' compounds, so a missing competing phase is likelier than usual.", "In our tests on five chlorides and bromides, the gap in r²SCAN with a U was up to 1.5 eV too narrow.", "r²SCAN+U+rVV10 can choose the wrong magnetic order, or give one to a crystal that really has none."], "caution": "Some of these results are doubtful; see the notes after them.", "structure": {"cell": {"a": 7.225, "c": 6.005}, "sites": [["Fr", "2d", "1/3", "2/3", 0.2391], ["Li", "1a", 0, 0, 0], ["Cr", "1b", 0, 0, 0.5], ["Cl", "6i", 0.1532, 0.8468, 0.7309]], "relaxed_in": "r²SCAN+U+rVV10 (U = 1 eV on Cr)", "starting_structure": "a guess, made by putting other elements into another crystal's structure, with its cell estimated from like compounds, by learned potentials and a fit to DFT's volumes"}, "values": {"neel_temperature_K": null, "mean_field_temperature_K": null, "curie_weiss_temperature_K": -4.6, "model_keeps_the_order": false, "magnon_bandwidth_meV": null, "mean_spins_with_what_they_induce_μB": {"Cr": 3.0}, "chief_couplings": [{"pair": "Cr–Cr", "distance_Å": 6.01, "neighbours": 2, "spins": "opposed", "J_meV": -0.29}, {"pair": "Cr–Cr", "distance_Å": 7.22, "neighbours": 6, "spins": "67% opposed", "J_meV": -0.11}, {"pair": "Cr–Cr", "distance_Å": 9.39, "neighbours": 12, "spins": "33% opposed", "J_meV": 0.01}]}, "ground_state": {"method": "r²SCAN+U+rVV10", "program": "dft", "energy_above_hull_meV_per_atom": 0, "magnetic_order": "antiferromagnetic"}, "notes_on_the_results": {"notes": ["They are fitted to E = −Σ J e·e over pairs of unit vectors, so a positive J favours parallel spins. There are 3 couplings, out to 9.4 Å, which take in those of longer bonds. The fit misses the energies by 0.00 meV per spin, where those energies span 1.0 meV per spin.", "All of one atom's couplings add up to: Cr +0.82 meV. In such a sum each counts as positive where it favours this order. In the model, parallel spins lie 1.0 meV per spin above this order, with the structure held.", "Cooled in UppASD, the model ends in a spiral or canted state, 0.06 meV per spin below this order. That gain is 13.3% of the cooled state's energy. In that state the Cr–Cr pairs at 7.22 Å that are parallel in this order have a mean cosine of −0.50, and the Cr–Cr pairs at 7.22 Å that are opposed in this order have a mean cosine of −0.50.", "In a classical Monte Carlo (UppASD) the cooled state orders at 2.1 K, against 3.7 K in mean field. Since that state isn't the collinear order that was calculated, neither of its temperatures is given as a value."]}, "run_times": {"this_property": ["r²SCAN+U+rVV10 single point, 12 runs (spin-polarised): from 32 s (20 atoms, 16 k-points) to 2.7 min (40 atoms, 12 k-points) on 16 vCPUs (Intel Xeon), summing to 19 min.", "UppASD, classical Heisenberg Monte Carlo temperature scan with the model's ground state (2 spins and 20 couplings per cell, supercells of some thousands of spins): 20 s on 16 vCPUs (AMD EPYC).", "Together these used 5.2 vCPU-hours."]}}